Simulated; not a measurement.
{"formula": "Tl2SeO3", "space_group": "C2/m", "property": "refractive index and optical absorption", "method": {"name": "r²SCAN+rVV10 by independent particles, moved to HSE06's gap, without excitons, local fields, phonons or spin–orbit coupling", "program": "dft", "known_error": "In our tests on 54 crystals with direct gaps over 1.2 eV, it missed the refractive index measured below the gap by 3% on average, while Abbe numbers were about a quarter too high, and absorption near the edge was often only half the measured."}, "notes": ["Local fields would lower the index and the absorption most for light polarised perpendicular to its layers. In our tests on four layered semiconductors, that index less the one within the layers was 0.2 to 0.6 too high, so a large birefringence may be half the real one, and a small one many times too small or of the wrong sign. If p, d or f levels of Tl form a band edge, spin–orbit coupling mixes them, which can shrink the spread between polarisations.", "The onsets share the error of HSE06's gap. In our tests on 150 semiconductors to which it gave 1 to 4 eV, HSE06 missed the measured gap by 0.3 eV on average, and was up to about 1 eV too narrow in ionic ones.", "Coordinates of k are in the reciprocal axes of the conventional cell.", "The remaining notes are on the crystal's structure and ground state.", "The gap in r²SCAN+rVV10 is typically 20 to 30% too narrow, by our tests.", "With spin–orbit coupling a gap in r²SCAN+rVV10 is usually too narrow, so it needn't be nearer the real one than the gap without."], "caution": "Some of these results are doubtful; see the notes after them.", "values": {"refractive_index_at_long_wavelengths": 2.18, "electronic_permittivity": 4.74, "refractive_index_at_589_nm": 2.28, "refractive_index_at_589_nm_by_polarisation": {"at 31° from c": 2.23, "at 48° from a": 2.27, "along b": 2.35}, "birefringence_at_long_wavelengths": 0.11, "birefringence_at_589_nm": 0.121, "abbe_number": 15, "onset_of_direct_absorption_at_1_per_μm_eV": 3.62, "onset_above_band_gap_eV": 0.55, "onset_of_direct_absorption_at_10_per_μm_eV": 3.82, "direct_absorption_at_589_nm_per_μm": 0, "efficiency_of_an_ideal_solar_cell_0.5_μm_thick_by_direct_absorption_percent": 0.7}, "structure": {"cell": {"a": 12.02, "b": 5.84, "c": 7.246, "beta": 107.17}, "sites": [["Tl", "4i", 0.0236, 0, 0.2321], ["Tl", "4i", 0.3561, 0, 0.1821], ["Se", "4i", 0.294, 0, 0.6746], ["O", "4i", 0.1484, 0, 0.5704], ["O", "8j", 0.1855, 0.2749, 0.1675]], "relaxed_in": "r²SCAN+rVV10", "starting_structure": "a calculated one from the Alexandria database"}, "ground_state": {"method": "r²SCAN+rVV10", "program": "dft", "energy_above_hull_meV_per_atom": 14, "magnetic_order": "none"}, "notes_on_the_results": {"notes": ["Every transition is moved up by 0.57 eV, which makes the least direct gap 3.62 eV, as in HSE06. The band gap in HSE06 is 3.07 eV, and without phonons nothing is absorbed between the two.", "The transition across r²SCAN+rVV10's least direct gap, at a point near k = (0.53, 0.08, 0.05), is allowed: its Kane energy 2|p|²/m is 1.49 eV, as a mean over polarisations.", "Some polarisation reaches 1 per μm at 3.62 eV, and at 3.75 eV all of them do, a spread of 0.12 eV. The first polarisation lies at 11° from c and the last at 28° from a, 90° apart.", "Up to 11 eV, the mean ε₂, smoothed by 0.1 eV, has peaks of 7.0 at 4.9 eV and 6.0 at 6.4 eV.", "Sunlight (AM1.5G) offers 1.5 mA/cm² above the band gap of 3.07 eV, of which a film 500 nm thick on a mirror, with no reflection at its front, absorbs 0.3 by direct transitions. With only the radiative loss of a perfect absorber with that gap, a film's efficiency would be 0.7%. With so indirect a gap a real film also absorbs with a phonon's help, as silicon does, and could be far more efficient.", "Spin–orbit coupling, which is left out, narrows the least direct gap by 0.15 eV, and may move the onsets by as much.", "The remaining notes are on the crystal's structure and ground state.", "The crystal's relaxation began in space group P-1 with 12 atoms in the primitive cell, and ended within 0.03 Å of the higher symmetry of space group C2/m.", "The crystal lies 14 meV per atom above another structure of this formula, one from OQMD in space group P2_1/c."]}, "run_times": {"this_property": ["HSE06 single point with band energies (12 atoms, 48 k-points, bands at 5 k-points): 39 s on 16 vCPUs (Intel Xeon).", "r²SCAN+rVV10 single point with independent-particle optics (12 atoms, 80 k-points, 107 bands, k·p interpolation between the k-points): 23 s on 16 vCPUs (Intel Xeon).", "r²SCAN+rVV10 single point with independent-particle optics (12 atoms, 80 k-points, 1 k-point for the optics, 23 empty bands): 24 s on 16 vCPUs (Intel Xeon).", "Together these used 23 vCPU-minutes."]}}